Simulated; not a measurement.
{"material": "amorphous Al₅₂Si₃₅Hf₁₃ oxynitride with 50% N", "nominal_atomic_percent": {"Al": 21.74, "Hf": 5.43, "N": 29.1, "O": 29.1, "Si": 14.63}, "how_its_cells_were_made": "The learned potential PET-MAD-S 1.6 cooled 6 melts of about 100 atoms (starting temperature 3800 to 4200 K) at 84 to 93 K/ps, with its pressure corrected to DFT's, to 45% of their starting temperature, and then to 300 K in a few ps. VASP, in r²SCAN+rVV10 without spin, then relaxed each glass's atoms and volume at 0 K. Springs kept the hot anions from pairing. So fast a quench leaves more disorder than a real glass has, and the composition may really crystallise or unmix.", "cells": 6, "density": {"method": "The volume that VASP's r²SCAN+rVV10 gave after the learned potential's quench.", "known_error": "It was 4% from the measured density (root mean square) in 45 oxide glasses and dense films.", "g_per_cm3": 4.18}, "thermal_conductivity": {"method": "Calculated by the harmonic theory of Allen and Feldman, in r²SCAN+rVV10 without spin, by our plane-wave PAW DFT code. That relaxed each cell's atoms again at its volume, to 0.003 eV/Å, and found its force constants by perturbation theory, at 500 eV and Γ. They were interpolated to 4×4×4 wavevectors, with the long-ranged forces of the Born charges. A mode's diffusivity sums its couplings to the others by the heat flux, and we gave that sum's delta function a Gaussian's standard deviation of 1.5 to 1.6 meV, which is four spacings of the lower half of the modes. The modes have Bose–Einstein statistics, and the structure is frozen at every temperature. Anharmonicity, the long free paths of sound waves, any electrons' heat and a film's interfaces are left out.", "known_error": "It usually reads low, and it failed its check on films. For about 55 bulk oxide glasses at room temperature, it gave a median 0.8 of the measured value, and 0.65 to 1.1 for eight in ten. About a quarter of those were measured as diffusivities, which we multiplied by our own heat capacities. For 19 oxide and nitride films the median was 0.8 too, but that range was 0.5 to 1.6, and it predicted the changes between one laboratory's films no better than assuming none. In–Zn and In–Ga–Zn oxides read 0.45 to 0.75, and no oxide of Hf or Zr could be checked. Other temperatures are nearly unchecked, and the cold values can be much lower still, as Si₃N₄'s was at 100 K.", "numerical_tests": "In tests on three to fourteen oxide cells each, other k-points, a higher cutoff or HSE06 moved the value at 300 K by under 2%. Twice the atoms moved Al₂O₃'s by 2%, and SiO₂'s by −1 ± 8%. VASP's force constants, with our own sum, agreed within 3% in two cells.", "at_300_k_w_per_m_k": 1.1, "its_standard_error_over_the_cells": 0.02, "by_cell_at_300_k_w_per_m_k": {"1": 1.04, "2": 1.1, "3": 1.12, "4": 1.12, "5": 1.16, "6": 1.05}, "thermal_diffusivity_at_300_k_mm2_per_s": 0.479, "by_temperature_w_per_m_k": {"100 K": 0.407, "150 K": 0.652, "200 K": 0.844, "250 K": 0.988, "300 K": 1.1, "400 K": 1.24, "500 K": 1.32, "600 K": 1.38}}, "minimum_thermal_conductivity": {"method": "Cahill and Pohl's formula, for comparison, with the speeds of sound from Voigt's averages of VASP's r²SCAN+rVV10 elastic constants. For those a learned potential proposed how the ions follow a strain.", "known_error": "For about 75 oxides and nitrides, the value at 300 K was a median 1.0 times the measured one, and 0.7 to 1.6 for eight in ten. Such cells' Young's moduli average about a fifth under the measured ones, so the speeds are probably a tenth low.", "longitudinal_and_transverse_speeds_km_per_s": [7.39, 4.08], "at_300_k_w_per_m_k": 1.3, "at_high_temperature_w_per_m_k": 1.7}, "thermodynamics": {"method": "Our harmonic sums over the same r²SCAN+rVV10 modes of our DFT code, at constant volume.", "known_error": "They weren't checked against measurements. They leave out anharmonicity, expansion, the glass transition and the configurational entropy.", "heat_capacity_j_per_g_k": {"100 K": 0.163, "150 K": 0.281, "200 K": 0.387, "250 K": 0.476, "300 K": 0.548, "400 K": 0.651, "500 K": 0.715, "600 K": 0.757}, "vibrational_entropy_at_300_k_j_per_k_and_mole_of_atoms": 13.2, "zero_point_energy_mev_per_atom": 95.2}, "vibrations": {"method": "Our sums over the same harmonic r²SCAN+rVV10 modes and Allen–Feldman diffusivities of our DFT code, with the cells pooled. A participation ratio is 1 where all atoms share a mode's energy equally.", "known_error": "They weren't checked against measurements. In four cells of various glasses, VASP's wavenumbers agreed within about 5 cm⁻¹ (root mean square). So small a cell describes the lowest band poorly, and overstates a localised mode's participation ratio.", "columns": ["per cent of the modes", "their mean diffusivity in mm²/s", "per cent of the conductivity at 300 K", "their mean participation ratio at Γ", "per cent of the infrared intensity at Γ, by the Born charges of every cell"], "by_wavenumber_per_cm": {"0 to 100": [3.4, 0.828, 9.3, 0.1, 0.5], "100 to 200": [10.3, 0.558, 18.4, 0.31, 2.2], "200 to 300": [13.0, 0.572, 22.1, 0.45, 3.6], "300 to 400": [13.9, 0.541, 20.1, 0.45, 6.0], "400 to 500": [11.9, 0.448, 12.4, 0.44, 8.5], "500 to 600": [11.1, 0.367, 7.9, 0.39, 12.9], "600 to 700": [9.6, 0.28, 4.3, 0.32, 16.3], "700 to 800": [8.1, 0.241, 2.5, 0.24, 16.9], "800 to 900": [7.5, 0.215, 1.6, 0.19, 14.4], "900 to 1000": [6.0, 0.223, 1.0, 0.16, 9.7], "1000 to 1100": [4.0, 0.18, 0.4, 0.09, 6.8], "1100 to 1200": [1.0, 0.13, 0.1, 0.04, 2.2]}}, "dielectric_response": {"method": "Perturbation theory in r²SCAN+rVV10 by our DFT code, on a shifted 2×2×2 mesh, with the ions' part from the harmonic modes at Γ. One soft mode can dominate that part in a cell, so these are medians over every cell.", "known_error": "These weren't themselves checked against measurements. In 356 oxide cells both constants were a median 2% above those of a method in VASP, whose static constant erred by about 25% against measured oxides. That one was 1.6 to 1.8 times too high for five of nine films with much La or Zr, and only 0.4 to 0.6 of the four highest measured constants, those of Nb₂O₅, SrTa₂O₆, LaLuO₃ and a bismuth borate.", "electronic_dielectric_constant": 3.76, "static_dielectric_constant": 11.3, "mean_born_charges_e": {"Al": 2.82, "Hf": 4.42, "N": -2.44, "O": -2.09, "Si": 3.2}}, "run_times": ["r²SCAN+rVV10 relaxation, perturbation theory with a field and Allen–Feldman sums in our DFT code, 6 runs (98 to 103 atoms): 365 to 473 s each on 16 vCPUs (AMD EPYC)."]}